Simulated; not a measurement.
{"material": "amorphous Nd₀.₅Zr₀.₅O₁.₅N₀.₁₇ on GaN", "family": "amorphous insulators on GaN and silicon carbide", "design": {"channel": "GaN", "host": "Nd", "guest": "Zr", "share": 0.5, "nitrogen": 0.1}, "what": "one periodic stack of amorphous Nd₀.₅Zr₀.₅O₁.₅N₀.₁₇ and GaN(0001), with two interfaces", "formula": "Ga120Nd19Zr19H18N127O65", "method": "Quenched from the melt with the learned potential PET-MAD, and partly relaxed in r²SCAN (our DFT code) with the channel's inner planes held. The barriers use this stack's line-up, HSE06 edges for the channel, and dielectric-dependent PBE0 edges for the vibrating glass. The channel is two mirrored halves, whose backs are capped with hydrogen and face each other across a gap.", "check_against_measurements": {"summary": "Barriers for holes were compared with 18 photoemission values from three groups, mostly of simple oxides on GaN. A change of insulator within one group's values was 0.63 eV off, against 1.03 eV for predicting no change, but among the metal oxides alone it was hardly better than predicting no change. Barriers for electrons failed the same check (1.6 eV off, no better than no change), and oxynitrides, the interface's own dipole and the other properties are unchecked.", "properties": {"barrier for holes": {"bar": "missed, with an error in a change of 0.63 eV, where 0.5 was allowed and predicting no change gives 1.03", "least_change_taken_as_resolved": "0.65 eV"}}, "failed": {"barrier for electrons": "an error in a change of 1.63 eV, against a bar of 0.50 and 1.60 for predicting no change"}}, "known_limit": "Against 12 measured cases on GaN and SiC, ten of this method's conduction edges were within about 0.8 eV, as often high as low. MgO's was about 3 eV too low, and that of an oxide of Al and Ti 1.5 eV too high. So a change in the barrier for electrons between insulators was no better than predicting none. Where our DFT code holds a lanthanide's 4f shell in the core, it uses pslibrary's PAW files with an added f projector. That projector was set by agreement with VASP, so a repeat in VASP isn't wholly independent.", "caveats": ["The learned potential treated Nd as La. DFT has Nd with its 4f shell in the core, so the edges leave out any 4f levels.", "By our own rule, a cell is partly crystallised if its cations' strongest Bragg peak is over half a perfect crystal's. Glassy ones have 0.15 to 0.4 of it, and some lie between.", "The hybrid's gaps of these glasses can miss those of real films by about 2 eV either way. Silica's is 9.9 eV against a measured 8.9 (Afanas'ev and Stesmans, 2000), and MgO's barriers on GaN are 2.3 eV for holes and 0.1 for electrons, against a measured 1.2 and 2.8 (Supardan and colleagues, 2019)."], "against_photoemission": "This very pair wasn't compared. In the check's ZrO₂ on GaN, the insulator's conduction edge over the channel's valence edge is 0.32 eV below one group's measured value, and the barrier for holes is 0.75 eV above one group's measured value. Nitrogen moves the valence edge, and this design may miss by another amount.", "quench_ps": 13.8, "partly_crystallised": false, "strongest_bragg_peak_of_the_cations": 0.413, "barriers_ev": {"electrons": 1.471, "holes": 0.229}, "r2scan_gap_at_one_k_point_ev": 1.601, "largest_force_left_ev_angstrom": 0.23, "structure_from_learned_potential": {"lattice_angstrom": [[9.567, 5.524, 0.0], [-9.567, 5.524, 0.0], [0.0, 0.0, 46.894]], "sites_fractional": [["Ga", 0.0018, 0.5054, 0.5964], ["Ga", 0.1687, 0.8306, 0.5981], ["Ga", 0.0045, 0.0037, 0.6042], ["Ga", 0.1669, 0.3334, 0.5909], ["Ga", 0.3345, 0.6645, 0.5979], ["Ga", 0.3387, 0.1672, 0.5966], ["Ga", 0.4956, 0.4883, 0.597], ["Ga", 0.6685, 0.8446, 0.6004], ["Ga", 0.4985, 0.0007, 0.5895], ["Ga", 0.6669, 0.3365, 0.5941], ["Ga", 0.8284, 0.666, 0.6052], ["Ga", 0.8353, 0.167, 0.6033], ["N", 0.1706, 0.6674, 0.5836], ["N", 0.3307, 0.998, 0.5825], ["N", 0.1687, 0.1658, 0.5851], ["N", 0.3343, 0.4985, 0.5832], ["N", 0.4998, 0.8334, 0.584], ["N", 0.4993, 0.3294, 0.5815], ["N", 0.6623, 0.6687, 0.5878], ["N", 0.8397, 0.005, 0.5871], ["N", 0.6708, 0.1664, 0.5847], ["N", 0.8345, 0.5072, 0.5844], ["N", 0.9981, 0.8332, 0.5881], ["N", 0.9979, 0.3325, 0.5851], ["Ga", 0.1675, 0.6673, 0.5425], ["Ga", 0.331, 0.9992, 0.5412], ["Ga", 0.1658, 0.1639, 0.5426], ["Ga", 0.3349, 0.5011, 0.5416], ["Ga", 0.5006, 0.8312, 0.542], ["Ga", 0.4995, 0.333, 0.5412], ["Ga", 0.6677, 0.6676, 0.5446], ["Ga", 0.8351, 0.001, 0.5446], ["Ga", 0.6697, 0.1682, 0.5421], ["Ga", 0.8342, 0.5034, 0.543], ["Ga", 0.9981, 0.8327, 0.545], ["Ga", 0.9977, 0.3328, 0.5425], ["N", 0.0, 0.5, 0.5293], ["N", 0.1667, 0.8333, 0.5293], ["N", 0.0, 0.0, 0.5293], ["N", 0.1667, 0.3333, 0.5293], ["N", 0.3333, 0.6667, 0.5293], ["N", 0.3333, 0.1667, 0.5293], ["N", 0.5, 0.5, 0.5293], ["N", 0.6667, 0.8333, 0.5293], ["N", 0.5, 0.0, 0.5293], ["N", 0.6667, 0.3333, 0.5293], ["N", 0.8333, 0.6667, 0.5293], ["N", 0.8333, 0.1667, 0.5293], ["Ga", 0.0, 0.5, 0.4876], ["Ga", 0.1667, 0.8333, 0.4876], ["Ga", 0.0, 0.0, 0.4876], ["Ga", 0.1667, 0.3333, 0.4876], ["Ga", 0.3333, 0.6667, 0.4876], ["Ga", 0.3333, 0.1667, 0.4876], ["Ga", 0.5, 0.5, 0.4876], ["Ga", 0.6667, 0.8333, 0.4876], ["Ga", 0.5, 0.0, 0.4876], ["Ga", 0.6667, 0.3333, 0.4876], ["Ga", 0.8333, 0.6667, 0.4876], ["Ga", 0.8333, 0.1667, 0.4876], ["N", 0.1667, 0.6667, 0.4739], ["N", 0.3333, 1.0, 0.4739], ["N", 0.1667, 0.1667, 0.4739], ["N", 0.3333, 0.5, 0.4739], ["N", 0.5, 0.8333, 0.4739], ["N", 0.5, 0.3333, 0.4739], ["N", 0.6667, 0.6667, 0.4739], ["N", 0.8333, 1.0, 0.4739], ["N", 0.6667, 0.1667, 0.4739], ["N", 0.8333, 0.5, 0.4739], ["N", 0.0, 0.8333, 0.4739], ["N", 1.0, 0.3333, 0.4739], ["Ga", 0.1667, 0.6667, 0.4322], ["Ga", 0.3333, 1.0, 0.4322], ["Ga", 0.1667, 0.1667, 0.4322], ["Ga", 0.3333, 0.5, 0.4322], ["Ga", 0.5, 0.8333, 0.4322], ["Ga", 0.5, 0.3333, 0.4322], ["Ga", 0.6667, 0.6667, 0.4322], ["Ga", 0.8333, 1.0, 0.4322], ["Ga", 0.6667, 0.1667, 0.4322], ["Ga", 0.8333, 0.5, 0.4322], ["Ga", 0.0, 0.8333, 0.4322], ["Ga", 1.0, 0.3333, 0.4322], ["N", 0.0, 0.5, 0.4185], ["N", 0.1667, 0.8333, 0.4185], ["N", 0.0, 0.0, 0.4185], ["N", 0.1667, 0.3333, 0.4185], ["N", 0.3333, 0.6667, 0.4185], ["N", 0.3333, 0.1667, 0.4185], ["N", 0.5, 0.5, 0.4185], ["N", 0.6667, 0.8333, 0.4185], ["N", 0.5, 0.0, 0.4185], ["N", 0.6667, 0.3333, 0.4185], ["N", 0.8333, 0.6667, 0.4185], ["N", 0.8333, 0.1667, 0.4185], ["Ga", 0.0, 0.5, 0.3768], ["Ga", 0.1667, 0.8333, 0.3768], ["Ga", 0.0, 0.0, 0.3768], ["Ga", 0.1667, 0.3333, 0.3768], ["Ga", 0.3333, 0.6667, 0.3768], ["Ga", 0.3333, 0.1667, 0.3768], ["Ga", 0.5, 0.5, 0.3768], ["Ga", 0.6667, 0.8333, 0.3768], ["Ga", 0.5, 0.0, 0.3768], ["Ga", 0.6667, 0.3333, 0.3768], ["Ga", 0.8333, 0.6667, 0.3768], ["Ga", 0.8333, 0.1667, 0.3768], ["N", 0.1667, 0.6667, 0.3631], ["N", 0.3333, 1.0, 0.3631], ["N", 0.1667, 0.1667, 0.3631], ["N", 0.3333, 0.5, 0.3631], ["N", 0.5, 0.8333, 0.3631], ["N", 0.5, 0.3333, 0.3631], ["N", 0.6667, 0.6667, 0.3631], ["N", 0.8333, 1.0, 0.3631], ["N", 0.6667, 0.1667, 0.3631], ["N", 0.8333, 0.5, 0.3631], ["N", 0.0, 0.8333, 0.3631], ["N", 1.0, 0.3333, 0.3631], ["H", 0.3333, 1.0, 0.3414], ["H", 0.1667, 0.1667, 0.3414], ["H", 0.3333, 0.5, 0.3414], ["H", 0.5, 0.8333, 0.3414], ["H", 0.6667, 0.6667, 0.3414], ["H", 0.6667, 0.1667, 0.3414], ["H", 0.8333, 0.5, 0.3414], ["H", 0.0, 0.8333, 0.3414], ["H", 1.0, 0.3333, 0.3414], ["Ga", 0.0064, 0.4992, 0.0003], ["Ga", 0.1696, 0.8321, 0.0001], ["Ga", 0.9968, 0.9915, 0.9963], ["Ga", 0.1735, 0.3326, 0.0001], ["Ga", 0.331, 0.6623, 0.0026], ["Ga", 0.3302, 0.1622, 0.9999], ["Ga", 0.5043, 0.5105, 0.9999], ["Ga", 0.6741, 0.8343, 0.01], ["Ga", 0.5036, 0.0056, 0.0005], ["Ga", 0.6596, 0.3338, 0.9981], ["Ga", 0.8384, 0.661, 0.9983], ["Ga", 0.8358, 0.1723, 0.9954], ["N", 0.1679, 0.6677, 0.0148], ["N", 0.3349, 0.9986, 0.0141], ["N", 0.162, 0.1584, 0.013], ["N", 0.3351, 0.4992, 0.0149], ["N", 0.5038, 0.8342, 0.0136], ["N", 0.4955, 0.3358, 0.0129], ["N", 0.6759, 0.6673, 0.0147], ["N", 0.8381, 0.0056, 0.013], ["N", 0.6705, 0.1715, 0.0125], ["N", 0.8336, 0.4942, 0.0129], ["N", 0.0009, 0.8309, 0.0129], ["N", 0.0041, 0.3312, 0.0132], ["Ga", 0.1657, 0.6667, 0.0559], ["Ga", 0.333, 0.9999, 0.0555], ["Ga", 0.1659, 0.1652, 0.0547], ["Ga", 0.3331, 0.4987, 0.0559], ["Ga", 0.4984, 0.8339, 0.0565], ["Ga", 0.4995, 0.3331, 0.0548], ["Ga", 0.6679, 0.6638, 0.0566], ["Ga", 0.8381, 0.0051, 0.0556], ["Ga", 0.6685, 0.1684, 0.0544], ["Ga", 0.8333, 0.4988, 0.0547], ["Ga", 0.9999, 0.8335, 0.0546], ["Ga", 0.0006, 0.3329, 0.0547], ["N", 0.0, 0.5, 0.069], ["N", 0.1667, 0.8333, 0.069], ["N", 0.0, 0.0, 0.069], ["N", 0.1667, 0.3333, 0.069], ["N", 0.3333, 0.6667, 0.069], ["N", 0.3333, 0.1667, 0.069], ["N", 0.5, 0.5, 0.069], ["N", 0.6667, 0.8333, 0.069], ["N", 0.5, 0.0, 0.069], ["N", 0.6667, 0.3333, 0.069], ["N", 0.8333, 0.6667, 0.069], ["N", 0.8333, 0.1667, 0.069], ["Ga", 0.0, 0.5, 0.1108], ["Ga", 0.1667, 0.8333, 0.1108], ["Ga", 0.0, 0.0, 0.1108], ["Ga", 0.1667, 0.3333, 0.1108], ["Ga", 0.3333, 0.6667, 0.1108], ["Ga", 0.3333, 0.1667, 0.1108], ["Ga", 0.5, 0.5, 0.1108], ["Ga", 0.6667, 0.8333, 0.1108], ["Ga", 0.5, 0.0, 0.1108], ["Ga", 0.6667, 0.3333, 0.1108], ["Ga", 0.8333, 0.6667, 0.1108], ["Ga", 0.8333, 0.1667, 0.1108], ["N", 0.1667, 0.6667, 0.1244], ["N", 0.3333, 1.0, 0.1244], ["N", 0.1667, 0.1667, 0.1244], ["N", 0.3333, 0.5, 0.1244], ["N", 0.5, 0.8333, 0.1244], ["N", 0.5, 0.3333, 0.1244], ["N", 0.6667, 0.6667, 0.1244], ["N", 0.8333, 1.0, 0.1244], ["N", 0.6667, 0.1667, 0.1244], ["N", 0.8333, 0.5, 0.1244], ["N", 0.0, 0.8333, 0.1244], ["N", 1.0, 0.3333, 0.1244], ["Ga", 0.1667, 0.6667, 0.1662], ["Ga", 0.3333, 1.0, 0.1662], ["Ga", 0.1667, 0.1667, 0.1662], ["Ga", 0.3333, 0.5, 0.1662], ["Ga", 0.5, 0.8333, 0.1662], ["Ga", 0.5, 0.3333, 0.1662], ["Ga", 0.6667, 0.6667, 0.1662], ["Ga", 0.8333, 1.0, 0.1662], ["Ga", 0.6667, 0.1667, 0.1662], ["Ga", 0.8333, 0.5, 0.1662], ["Ga", 0.0, 0.8333, 0.1662], ["Ga", 1.0, 0.3333, 0.1662], ["N", 0.0, 0.5, 0.1798], ["N", 0.1667, 0.8333, 0.1798], ["N", 0.0, 0.0, 0.1798], ["N", 0.1667, 0.3333, 0.1798], ["N", 0.3333, 0.6667, 0.1798], ["N", 0.3333, 0.1667, 0.1798], ["N", 0.5, 0.5, 0.1798], ["N", 0.6667, 0.8333, 0.1798], ["N", 0.5, 0.0, 0.1798], ["N", 0.6667, 0.3333, 0.1798], ["N", 0.8333, 0.6667, 0.1798], ["N", 0.8333, 0.1667, 0.1798], ["Ga", 0.0, 0.5, 0.2215], ["Ga", 0.1667, 0.8333, 0.2215], ["Ga", 0.0, 0.0, 0.2215], ["Ga", 0.1667, 0.3333, 0.2215], ["Ga", 0.3333, 0.6667, 0.2215], ["Ga", 0.3333, 0.1667, 0.2215], ["Ga", 0.5, 0.5, 0.2215], ["Ga", 0.6667, 0.8333, 0.2215], ["Ga", 0.5, 0.0, 0.2215], ["Ga", 0.6667, 0.3333, 0.2215], ["Ga", 0.8333, 0.6667, 0.2215], ["Ga", 0.8333, 0.1667, 0.2215], ["N", 0.1667, 0.6667, 0.2352], ["N", 0.3333, 1.0, 0.2352], ["N", 0.1667, 0.1667, 0.2352], ["N", 0.3333, 0.5, 0.2352], ["N", 0.5, 0.8333, 0.2352], ["N", 0.5, 0.3333, 0.2352], ["N", 0.6667, 0.6667, 0.2352], ["N", 0.8333, 1.0, 0.2352], ["N", 0.6667, 0.1667, 0.2352], ["N", 0.8333, 0.5, 0.2352], ["N", 0.0, 0.8333, 0.2352], ["N", 1.0, 0.3333, 0.2352], ["H", 0.3333, 1.0, 0.2569], ["H", 0.1667, 0.1667, 0.2569], ["H", 0.3333, 0.5, 0.2569], ["H", 0.5, 0.8333, 0.2569], ["H", 0.6667, 0.6667, 0.2569], ["H", 0.6667, 0.1667, 0.2569], ["H", 0.8333, 0.5, 0.2569], ["H", 0.0, 0.8333, 0.2569], ["H", 1.0, 0.3333, 0.2569], ["Zr", 0.8498, 0.3299, 0.723], ["Nd", 0.1945, 0.9851, 0.7332], ["N", 0.1696, 0.0087, 0.789], ["O", 0.6375, 0.3482, 0.9591], ["O", 0.1999, 0.4923, 0.9074], ["O", 0.4675, 0.433, 0.6347], ["Nd", 0.8672, 0.9714, 0.7393], ["O", 0.4578, 0.489, 0.8864], ["O", 0.8557, 0.3674, 0.7989], ["O", 0.0262, 0.6891, 0.7901], ["Nd", 0.4408, 0.3695, 0.9368], ["O", 0.2106, 0.8425, 0.6365], ["N", 0.8408, 0.1882, 0.644], ["Zr", 0.0052, 0.3197, 0.7883], ["O", 0.5424, 0.3946, 0.803], ["Zr", 0.0236, 0.1739, 0.9425], ["O", 0.7158, 0.7689, 0.7005], ["O", 0.2713, 0.3203, 0.7782], ["O", 0.94, 0.1126, 0.7811], ["Nd", 0.5661, 0.345, 0.7318], ["Zr", 0.9992, 0.1688, 0.6712], ["O", 0.8121, 0.4896, 0.7382], ["Zr", 0.3526, 0.0047, 0.9348], ["Zr", 0.5394, 0.701, 0.7264], ["Nd", 0.6305, 0.9955, 0.678], ["O", 0.1398, 0.3621, 0.6788], ["O", 0.8902, 0.7551, 0.8952], ["Nd", 0.1689, 0.6477, 0.7586], ["O", 0.3444, 0.5823, 0.7454], ["N", 0.9757, 0.9712, 0.9549], ["O", 0.9545, 0.8249, 0.7358], ["O", 0.2031, 0.3179, 0.961], ["O", 0.6494, 0.8764, 0.639], ["Zr", 0.5089, 0.6836, 0.8674], ["O", 0.6762, 0.2005, 0.7438], ["O", 0.0367, 0.5066, 0.9615], ["O", 0.3368, 0.1334, 0.6892], ["O", 0.033, 0.1682, 0.8998], ["Nd", 0.2766, 0.0347, 0.8666], ["O", 0.4124, 0.8197, 0.8558], ["O", 0.624, 0.7923, 0.9021], ["O", 0.8356, 0.1288, 0.7014], ["O", 0.9835, 0.9713, 0.8426], ["O", 0.8425, 0.8284, 0.7958], ["Nd", 0.2182, 0.3535, 0.7252], ["Nd", 0.1731, 0.3604, 0.8686], ["O", 0.8203, 0.5419, 0.8365], ["Nd", 0.5472, 0.824, 0.9444], ["O", 0.0306, 0.6377, 0.9135], ["Nd", 0.5729, 0.4128, 0.8545], ["Zr", 0.0013, 0.809, 0.9363], ["O", 0.0021, 0.5175, 0.6352], ["O", 0.6641, 0.0037, 0.8021], ["O", 0.1718, 0.9426, 0.9093], ["Zr", 0.2331, 0.6792, 0.8311], ["Zr", 0.035, 0.8544, 0.811], ["O", 0.0523, 0.5173, 0.8554], ["Nd", 0.7789, 0.5598, 0.7855], ["Nd", 0.8581, 0.9406, 0.8862], ["N", 0.0288, 0.3748, 0.7456], ["Zr", 0.8425, 0.9912, 0.8157], ["O", 0.6606, 0.3418, 0.6328], ["Nd", 0.1894, 0.6441, 0.6668], ["Nd", 0.5031, 0.0007, 0.7668], ["O", 0.3446, 0.7738, 0.7964], ["Nd", 0.8307, 0.3928, 0.9348], ["Zr", 0.1961, 0.6307, 0.9327], ["O", 0.9553, 0.2388, 0.8335], ["O", 0.3611, 0.8237, 0.9189], ["O", 0.5963, 0.6287, 0.838], ["N", 0.6582, 0.2804, 0.6867], ["O", 0.4358, 0.0692, 0.8203], ["O", 0.5247, 0.5611, 0.962], ["O", 0.3645, 0.142, 0.6344], ["O", 0.1757, 0.833, 0.9599], ["O", 0.7024, 0.9225, 0.8508], ["Zr", 0.9532, 0.6339, 0.8741], ["O", 0.5032, 0.9998, 0.9612], ["O", 0.9499, 0.4842, 0.6901], ["Zr", 0.8238, 0.3608, 0.6561], ["O", 0.6785, 0.1899, 0.8546], ["O", 0.436, 0.1539, 0.903], ["N", 0.0486, 0.0436, 0.644], ["O", 0.3258, 0.5641, 0.8435], ["Zr", 0.4981, 0.2982, 0.6632], ["Zr", 0.5637, 0.0028, 0.8373], ["N", 0.8559, 0.1871, 0.9551], ["O", 0.1124, 0.8332, 0.6886], ["O", 0.3437, 0.6427, 0.6358], ["O", 0.3076, 0.8624, 0.7386], ["O", 0.6184, 0.8891, 0.7416], ["O", 0.8022, 0.4335, 0.8845], ["O", 0.1247, 0.7919, 0.8465], ["O", 0.7974, 0.6593, 0.6442], ["O", 0.8613, 0.6488, 0.9598], ["O", 0.4966, 0.4415, 0.6933], ["Nd", 0.8747, 0.6788, 0.6969], ["O", 0.4099, 0.1622, 0.7586], ["Zr", 0.8549, 0.3574, 0.842], ["Zr", 0.3417, 0.1957, 0.7982], ["Zr", 0.1947, 0.9936, 0.6596], ["O", 0.5937, 0.584, 0.7547], ["O", 0.3385, 0.6651, 0.9638], ["O", 0.3368, 0.1468, 0.9605], ["O", 0.0701, 0.1157, 0.7098], ["Nd", 0.5595, 0.6465, 0.6576], ["Nd", 0.4256, 0.5443, 0.7937], ["O", 0.4547, 0.7396, 0.6905], ["O", 0.1665, 0.5075, 0.7998], ["O", 0.3208, 0.2409, 0.8427]]}, "structure_after_r2scan": {"lattice_angstrom": [[9.567, 5.524, 0.0], [-9.567, 5.524, 0.0], [0.0, 0.0, 46.894]], "sites_fractional": [["Ga", 0.0048, 0.5076, 0.5974], ["Ga", 0.1717, 0.8319, 0.5993], ["Ga", 0.0071, 0.0052, 0.6049], ["Ga", 0.1692, 0.3343, 0.5923], ["Ga", 0.3346, 0.665, 0.5995], ["Ga", 0.3407, 0.1682, 0.5973], ["Ga", 0.4982, 0.4911, 0.5981], ["Ga", 0.6686, 0.8418, 0.6011], ["Ga", 0.4988, 0.0001, 0.5906], ["Ga", 0.6702, 0.3391, 0.5948], ["Ga", 0.8286, 0.6681, 0.6063], ["Ga", 0.8364, 0.1668, 0.6037], ["N", 0.1725, 0.6692, 0.5841], ["N", 0.3319, 0.9989, 0.5828], ["N", 0.171, 0.167, 0.5853], ["N", 0.3359, 0.5001, 0.5839], ["N", 0.5003, 0.8331, 0.5843], ["N", 0.5017, 0.3314, 0.5822], ["N", 0.6645, 0.669, 0.5875], ["N", 0.8404, 0.0044, 0.5875], ["N", 0.6711, 0.1673, 0.5852], ["N", 0.8379, 0.5094, 0.5848], ["N", 0.0008, 0.8343, 0.5888], ["N", 0.9998, 0.3336, 0.5856], ["Ga", 0.1679, 0.6677, 0.543], ["Ga", 0.3312, 0.9992, 0.5417], ["Ga", 0.1662, 0.1643, 0.543], ["Ga", 0.3351, 0.5013, 0.5424], ["Ga", 0.5004, 0.8312, 0.5425], ["Ga", 0.4998, 0.3334, 0.5418], ["Ga", 0.6679, 0.6676, 0.5449], ["Ga", 0.8351, 0.0008, 0.545], ["Ga", 0.6694, 0.1682, 0.5426], ["Ga", 0.835, 0.5041, 0.5435], ["Ga", 0.9985, 0.8327, 0.5456], ["Ga", 0.9981, 0.333, 0.5431], ["N", 0.0, 0.5, 0.5293], ["N", 0.1667, 0.8333, 0.5293], ["N", 0.0, 0.0, 0.5293], ["N", 0.1667, 0.3333, 0.5293], ["N", 0.3333, 0.6667, 0.5293], ["N", 0.3333, 0.1667, 0.5293], ["N", 0.5, 0.5, 0.5293], ["N", 0.6667, 0.8333, 0.5293], ["N", 0.5, 0.0, 0.5293], ["N", 0.6667, 0.3333, 0.5293], ["N", 0.8333, 0.6667, 0.5293], ["N", 0.8333, 0.1667, 0.5293], ["Ga", 0.0, 0.5, 0.4876], ["Ga", 0.1667, 0.8333, 0.4876], ["Ga", 0.0, 0.0, 0.4876], ["Ga", 0.1667, 0.3333, 0.4876], ["Ga", 0.3333, 0.6667, 0.4876], ["Ga", 0.3333, 0.1667, 0.4876], ["Ga", 0.5, 0.5, 0.4876], ["Ga", 0.6667, 0.8333, 0.4876], ["Ga", 0.5, 0.0, 0.4876], ["Ga", 0.6667, 0.3333, 0.4876], ["Ga", 0.8333, 0.6667, 0.4876], ["Ga", 0.8333, 0.1667, 0.4876], ["N", 0.1667, 0.6667, 0.4739], ["N", 0.3333, 1.0, 0.4739], ["N", 0.1667, 0.1667, 0.4739], ["N", 0.3333, 0.5, 0.4739], ["N", 0.5, 0.8333, 0.4739], ["N", 0.5, 0.3333, 0.4739], ["N", 0.6667, 0.6667, 0.4739], ["N", 0.8333, 1.0, 0.4739], ["N", 0.6667, 0.1667, 0.4739], ["N", 0.8333, 0.5, 0.4739], ["N", 0.0, 0.8333, 0.4739], ["N", 1.0, 0.3333, 0.4739], ["Ga", 0.1667, 0.6667, 0.4322], ["Ga", 0.3333, 1.0, 0.4322], ["Ga", 0.1667, 0.1667, 0.4322], ["Ga", 0.3333, 0.5, 0.4322], ["Ga", 0.5, 0.8333, 0.4322], ["Ga", 0.5, 0.3333, 0.4322], ["Ga", 0.6667, 0.6667, 0.4322], ["Ga", 0.8333, 1.0, 0.4322], ["Ga", 0.6667, 0.1667, 0.4322], ["Ga", 0.8333, 0.5, 0.4322], ["Ga", 0.0, 0.8333, 0.4322], ["Ga", 1.0, 0.3333, 0.4322], ["N", 0.0, 0.5, 0.4185], ["N", 0.1667, 0.8333, 0.4185], ["N", 0.0, 0.0, 0.4185], ["N", 0.1667, 0.3333, 0.4185], ["N", 0.3333, 0.6667, 0.4185], ["N", 0.3333, 0.1667, 0.4185], ["N", 0.5, 0.5, 0.4185], ["N", 0.6667, 0.8333, 0.4185], ["N", 0.5, 0.0, 0.4185], ["N", 0.6667, 0.3333, 0.4185], ["N", 0.8333, 0.6667, 0.4185], ["N", 0.8333, 0.1667, 0.4185], ["Ga", 0.0, 0.5, 0.3768], ["Ga", 0.1667, 0.8333, 0.3768], ["Ga", 0.0, 0.0, 0.3768], ["Ga", 0.1667, 0.3333, 0.3768], ["Ga", 0.3333, 0.6667, 0.3768], ["Ga", 0.3333, 0.1667, 0.3768], ["Ga", 0.5, 0.5, 0.3768], ["Ga", 0.6667, 0.8333, 0.3768], ["Ga", 0.5, 0.0, 0.3768], ["Ga", 0.6667, 0.3333, 0.3768], ["Ga", 0.8333, 0.6667, 0.3768], ["Ga", 0.8333, 0.1667, 0.3768], ["N", 0.1667, 0.6667, 0.3631], ["N", 0.3333, 1.0, 0.3631], ["N", 0.1667, 0.1667, 0.3631], ["N", 0.3333, 0.5, 0.3631], ["N", 0.5, 0.8333, 0.3631], ["N", 0.5, 0.3333, 0.3631], ["N", 0.6667, 0.6667, 0.3631], ["N", 0.8333, 1.0, 0.3631], ["N", 0.6667, 0.1667, 0.3631], ["N", 0.8333, 0.5, 0.3631], ["N", 0.0, 0.8333, 0.3631], ["N", 1.0, 0.3333, 0.3631], ["H", 0.3333, 1.0, 0.3414], ["H", 0.1667, 0.1667, 0.3414], ["H", 0.3333, 0.5, 0.3414], ["H", 0.5, 0.8333, 0.3414], ["H", 0.6667, 0.6667, 0.3414], ["H", 0.6667, 0.1667, 0.3414], ["H", 0.8333, 0.5, 0.3414], ["H", 0.0, 0.8333, 0.3414], ["H", 1.0, 0.3333, 0.3414], ["Ga", 0.0008, 0.5001, 0.0009], ["Ga", 0.1672, 0.8336, 0.9995], ["Ga", 0.9991, 0.998, 0.9958], ["Ga", 0.1743, 0.333, 0.9993], ["Ga", 0.3237, 0.6585, 0.0023], ["Ga", 0.3305, 0.1624, 0.999], ["Ga", 0.5024, 0.5122, 0.9991], ["Ga", 0.6728, 0.8358, 0.0089], ["Ga", 0.5023, 0.0047, 0.9982], ["Ga", 0.6594, 0.3369, 0.9973], ["Ga", 0.8366, 0.6657, 0.9992], ["Ga", 0.8372, 0.1741, 0.9938], ["N", 0.1644, 0.6687, 0.0149], ["N", 0.3356, 0.9991, 0.0135], ["N", 0.1644, 0.1613, 0.013], ["N", 0.3335, 0.4992, 0.0149], ["N", 0.5, 0.832, 0.0124], ["N", 0.495, 0.3373, 0.0123], ["N", 0.6724, 0.6684, 0.0148], ["N", 0.8367, 0.0073, 0.0123], ["N", 0.6694, 0.1716, 0.0112], ["N", 0.8302, 0.4968, 0.0133], ["N", 0.0011, 0.8354, 0.0131], ["N", 0.0047, 0.3331, 0.0125], ["Ga", 0.1653, 0.6672, 0.0558], ["Ga", 0.3333, 1.0, 0.0549], ["Ga", 0.1664, 0.1656, 0.0544], ["Ga", 0.3329, 0.4985, 0.0557], ["Ga", 0.4979, 0.8338, 0.0557], ["Ga", 0.4992, 0.3334, 0.0543], ["Ga", 0.6675, 0.6642, 0.0564], ["Ga", 0.838, 0.0053, 0.055], ["Ga", 0.6683, 0.1684, 0.0535], ["Ga", 0.8324, 0.499, 0.0547], ["Ga", 0.0003, 0.8343, 0.0545], ["Ga", 0.0008, 0.3328, 0.0542], ["N", 0.0, 0.5, 0.069], ["N", 0.1667, 0.8333, 0.069], ["N", 0.0, 0.0, 0.069], ["N", 0.1667, 0.3333, 0.069], ["N", 0.3333, 0.6667, 0.069], ["N", 0.3333, 0.1667, 0.069], ["N", 0.5, 0.5, 0.069], ["N", 0.6667, 0.8333, 0.069], ["N", 0.5, 0.0, 0.069], ["N", 0.6667, 0.3333, 0.069], ["N", 0.8333, 0.6667, 0.069], ["N", 0.8333, 0.1667, 0.069], ["Ga", 0.0, 0.5, 0.1108], ["Ga", 0.1667, 0.8333, 0.1108], ["Ga", 0.0, 0.0, 0.1108], ["Ga", 0.1667, 0.3333, 0.1108], ["Ga", 0.3333, 0.6667, 0.1108], ["Ga", 0.3333, 0.1667, 0.1108], ["Ga", 0.5, 0.5, 0.1108], ["Ga", 0.6667, 0.8333, 0.1108], ["Ga", 0.5, 0.0, 0.1108], ["Ga", 0.6667, 0.3333, 0.1108], ["Ga", 0.8333, 0.6667, 0.1108], ["Ga", 0.8333, 0.1667, 0.1108], ["N", 0.1667, 0.6667, 0.1244], ["N", 0.3333, 1.0, 0.1244], ["N", 0.1667, 0.1667, 0.1244], ["N", 0.3333, 0.5, 0.1244], ["N", 0.5, 0.8333, 0.1244], ["N", 0.5, 0.3333, 0.1244], ["N", 0.6667, 0.6667, 0.1244], ["N", 0.8333, 1.0, 0.1244], ["N", 0.6667, 0.1667, 0.1244], ["N", 0.8333, 0.5, 0.1244], ["N", 0.0, 0.8333, 0.1244], ["N", 1.0, 0.3333, 0.1244], ["Ga", 0.1667, 0.6667, 0.1662], ["Ga", 0.3333, 1.0, 0.1662], ["Ga", 0.1667, 0.1667, 0.1662], ["Ga", 0.3333, 0.5, 0.1662], ["Ga", 0.5, 0.8333, 0.1662], ["Ga", 0.5, 0.3333, 0.1662], ["Ga", 0.6667, 0.6667, 0.1662], ["Ga", 0.8333, 1.0, 0.1662], ["Ga", 0.6667, 0.1667, 0.1662], ["Ga", 0.8333, 0.5, 0.1662], ["Ga", 0.0, 0.8333, 0.1662], ["Ga", 1.0, 0.3333, 0.1662], ["N", 0.0, 0.5, 0.1798], ["N", 0.1667, 0.8333, 0.1798], ["N", 0.0, 0.0, 0.1798], ["N", 0.1667, 0.3333, 0.1798], ["N", 0.3333, 0.6667, 0.1798], ["N", 0.3333, 0.1667, 0.1798], ["N", 0.5, 0.5, 0.1798], ["N", 0.6667, 0.8333, 0.1798], ["N", 0.5, 0.0, 0.1798], ["N", 0.6667, 0.3333, 0.1798], ["N", 0.8333, 0.6667, 0.1798], ["N", 0.8333, 0.1667, 0.1798], ["Ga", 0.0, 0.5, 0.2215], ["Ga", 0.1667, 0.8333, 0.2215], ["Ga", 0.0, 0.0, 0.2215], ["Ga", 0.1667, 0.3333, 0.2215], ["Ga", 0.3333, 0.6667, 0.2215], ["Ga", 0.3333, 0.1667, 0.2215], ["Ga", 0.5, 0.5, 0.2215], ["Ga", 0.6667, 0.8333, 0.2215], ["Ga", 0.5, 0.0, 0.2215], ["Ga", 0.6667, 0.3333, 0.2215], ["Ga", 0.8333, 0.6667, 0.2215], ["Ga", 0.8333, 0.1667, 0.2215], ["N", 0.1667, 0.6667, 0.2352], ["N", 0.3333, 1.0, 0.2352], ["N", 0.1667, 0.1667, 0.2352], ["N", 0.3333, 0.5, 0.2352], ["N", 0.5, 0.8333, 0.2352], ["N", 0.5, 0.3333, 0.2352], ["N", 0.6667, 0.6667, 0.2352], ["N", 0.8333, 1.0, 0.2352], ["N", 0.6667, 0.1667, 0.2352], ["N", 0.8333, 0.5, 0.2352], ["N", 0.0, 0.8333, 0.2352], ["N", 1.0, 0.3333, 0.2352], ["H", 0.3333, 1.0, 0.2569], ["H", 0.1667, 0.1667, 0.2569], ["H", 0.3333, 0.5, 0.2569], ["H", 0.5, 0.8333, 0.2569], ["H", 0.6667, 0.6667, 0.2569], ["H", 0.6667, 0.1667, 0.2569], ["H", 0.8333, 0.5, 0.2569], ["H", 0.0, 0.8333, 0.2569], ["H", 1.0, 0.3333, 0.2569], ["Zr", 0.8147, 0.336, 0.7251], ["Nd", 0.174, 0.9738, 0.7343], ["N", 0.1283, 0.9916, 0.7875], ["O", 0.6382, 0.3522, 0.9582], ["O", 0.124, 0.44, 0.9119], ["O", 0.4688, 0.4386, 0.6356], ["Nd", 0.8415, 0.9508, 0.7393], ["O", 0.4341, 0.4868, 0.8882], ["O", 0.8048, 0.3526, 0.8025], ["O", 0.9807, 0.667, 0.7907], ["Nd", 0.4377, 0.3649, 0.9362], ["O", 0.2206, 0.8481, 0.6375], ["N", 0.8353, 0.185, 0.6444], ["Zr", 0.9493, 0.3013, 0.7928], ["O", 0.501, 0.3712, 0.805], ["Zr", 0.0341, 0.1899, 0.9386], ["O", 0.6874, 0.7447, 0.7044], ["O", 0.238, 0.2944, 0.7765], ["O", 0.8801, 0.0898, 0.7839], ["Nd", 0.5227, 0.3227, 0.733], ["Zr", 0.9913, 0.156, 0.6741], ["O", 0.764, 0.4756, 0.7393], ["Zr", 0.3412, 0.9975, 0.9328], ["Zr", 0.5104, 0.6762, 0.7303], ["Nd", 0.635, 0.0197, 0.6727], ["O", 0.1045, 0.3539, 0.683], ["O", 0.8837, 0.781, 0.8955], ["Nd", 0.1388, 0.636, 0.7627], ["O", 0.3123, 0.5682, 0.7502], ["N", 0.9905, 0.9943, 0.9549], ["O", 0.9393, 0.8167, 0.7348], ["O", 0.2102, 0.3162, 0.9606], ["O", 0.6412, 0.867, 0.639], ["Zr", 0.4826, 0.6812, 0.8665], ["O", 0.6415, 0.1816, 0.7416], ["O", 0.0096, 0.5145, 0.9624], ["O", 0.3407, 0.1355, 0.6906], ["O", 0.0422, 0.1426, 0.8957], ["Nd", 0.2136, 0.0445, 0.8686], ["O", 0.3752, 0.8075, 0.8572], ["O", 0.6037, 0.7874, 0.9015], ["O", 0.8128, 0.0753, 0.6999], ["O", 0.919, 0.9449, 0.8385], ["O", 0.7931, 0.7909, 0.7916], ["Nd", 0.1666, 0.343, 0.7317], ["Nd", 0.1368, 0.3526, 0.8673], ["O", 0.7778, 0.5356, 0.8395], ["Nd", 0.5124, 0.7891, 0.9439], ["O", 0.9996, 0.6305, 0.9138], ["Nd", 0.5252, 0.3965, 0.8554], ["Zr", 0.9898, 0.8199, 0.9365], ["O", 0.011, 0.5228, 0.6362], ["O", 0.6079, 0.9972, 0.8043], ["O", 0.1646, 0.922, 0.9092], ["Zr", 0.1987, 0.6734, 0.8334], ["Zr", 0.9944, 0.8371, 0.8096], ["O", 0.0208, 0.5255, 0.8573], ["Nd", 0.7304, 0.5384, 0.7885], ["Nd", 0.8237, 0.9423, 0.8835], ["N", 0.9847, 0.3646, 0.7493], ["Zr", 0.7656, 0.9355, 0.8122], ["O", 0.6754, 0.3579, 0.6334], ["Nd", 0.1882, 0.6537, 0.6698], ["Nd", 0.4761, 0.9757, 0.7643], ["O", 0.3008, 0.7724, 0.7981], ["Nd", 0.8232, 0.3826, 0.9332], ["Zr", 0.1644, 0.617, 0.9324], ["O", 0.9321, 0.2563, 0.8386], ["O", 0.3383, 0.7991, 0.9184], ["O", 0.5547, 0.6122, 0.8358], ["N", 0.6619, 0.266, 0.6853], ["O", 0.3786, 0.0697, 0.8302], ["O", 0.5147, 0.5652, 0.9615], ["O", 0.3713, 0.1432, 0.6349], ["O", 0.1681, 0.8361, 0.9597], ["O", 0.6498, 0.8964, 0.8497], ["Zr", 0.9226, 0.6377, 0.8749], ["O", 0.4942, 0.9846, 0.9592], ["O", 0.9371, 0.4972, 0.6923], ["Zr", 0.8338, 0.3677, 0.6571], ["O", 0.6476, 0.176, 0.8583], ["O", 0.4002, 0.1607, 0.9012], ["N", 0.0554, 0.05, 0.6445], ["O", 0.2931, 0.5573, 0.8448], ["Zr", 0.5069, 0.3013, 0.6632], ["Zr", 0.5138, 0.9983, 0.84], ["N", 0.8652, 0.1961, 0.9534], ["O", 0.1029, 0.8309, 0.6878], ["O", 0.3381, 0.6439, 0.6375], ["O", 0.2748, 0.8391, 0.7384], ["O", 0.5969, 0.8555, 0.75], ["O", 0.7726, 0.428, 0.8864], ["O", 0.0867, 0.7955, 0.8469], ["O", 0.7961, 0.667, 0.6449], ["O", 0.8478, 0.6729, 0.9607], ["O", 0.5157, 0.4411, 0.6921], ["Nd", 0.8583, 0.6737, 0.6969], ["O", 0.3831, 0.1363, 0.7618], ["Zr", 0.8164, 0.3551, 0.8466], ["Zr", 0.3041, 0.1734, 0.7992], ["Zr", 0.1983, 0.9964, 0.6611], ["O", 0.542, 0.537, 0.7558], ["O", 0.3024, 0.6392, 0.9637], ["O", 0.3421, 0.1447, 0.9599], ["O", 0.0632, 0.1094, 0.7125], ["Nd", 0.5426, 0.6447, 0.6609], ["Nd", 0.3744, 0.5078, 0.7964], ["O", 0.4163, 0.6984, 0.6941], ["O", 0.127, 0.4884, 0.8021], ["O", 0.269, 0.2513, 0.842]]}, "definitions": "The barrier for holes is the channel's valence edge less the insulator's, and that for electrons is the insulator's conduction edge less the channel's. By our own rule, the glass's valence edge passes over one filled level for every 20 anions, which in oxides usually puts it 0.2 to 0.7 eV under the highest, and with nitrogen can put it further. Its conduction edge passes over up to as many empty levels that are spread over fewer than ten atoms.", "run_times": ["r²SCAN and HSE06 on the channel's crystal in our DFT code (4 atoms): 11 s on 16 vCPUs (Intel Xeon).", "melt, quench and vibrations of the glass with PET-MAD, 6 runs (96 atoms): 1,385 to 1,803 s each on 4 vCPUs (AMD EPYC).", "r²SCAN relaxation of the glass in our DFT code, 6 runs (96 atoms): 345 to 638 s each on 16 vCPUs (AMD EPYC, Intel Xeon).", "levels of the glass in our DFT code, once with HSE06 and twice with dielectric-dependent PBE0, 6 runs (96 atoms): 207 to 460 s each on 16 vCPUs (AMD EPYC, Intel Xeon).", "melt and quench of the insulator on the channel with PET-MAD, 10 runs (278 atoms): 1,035 to 2,094 s each on 16 vCPUs (AMD EPYC).", "r²SCAN relaxation of the stack in our DFT code, 10 runs (368 atoms): 467 to 1,259 s each on 16 vCPUs (AMD EPYC, Intel Xeon)."]}